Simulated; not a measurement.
{"formula": "ScMnCoB2", "space_group": "I-4m2", "property": "optical response and colour of a metal", "method": {"name": "r²SCAN", "program": "dft", "known_error": "In our tests on 21 metals, its reflectance near 633 nm missed the measured one by 4 percentage points in the median, but by 19 to 28 in copper, TiN and AuAl₂, and in an earlier test by 38 in VN."}, "notes": ["The spectrum is that of independent particles, without local fields or spin–orbit coupling. The free electrons' damping isn't calculated, but taken as 0.1 eV. The transitions between bands are smeared by 0.1 eV, and their lifetimes, which would smooth peaks and dips, are left out.", "A reflectance is a flat surface's at normal incidence, and the colour is that of its mirror reflection in daylight. They and ε are means over polarisations. The film is free-standing and has that mean ε, and the sunlight is AM1.5G. The sphere is far smaller than the wavelength, and a value for a range is a mean over photon energy.", "These are the figures of the magnetic order that is given, and can change much with that order. The plasma energy and colour can be far off if the moments are false.", "The lowest plasmon is taken as the first energy at which ε₁ rises through zero with an ε₂ under 2, or under 5 if that zero is sharp. The strongest peak of energy loss can lie far higher. Over 8 eV ε₁ often grazes zero, so the plasmon can be many eV wide, and another zero could have counted. Its energy hasn't been tested against measurement.", "The remaining notes are on the crystal's structure and ground state.", "r²SCAN puts the magnetic metals Cr, Fe and Co too low in energy beside many of their compounds, so one that has been made can seem unstable, most of all where that element is among its competing phases.", "r²SCAN can give a metal moments that are too large, or that the real one lacks, and can choose the wrong order."], "values": {"unscreened_plasma_energy_of_free_electrons_eV": 3.35, "least_unscreened_plasma_energy_over_polarisations_eV": 2.44, "polarisation_of_plasmon_and_onset": "across c", "lowest_plasmon_eV": 19.44, "interband_onset_eV": null, "reflectance_percent": {"450 nm": 52, "550 nm": 55, "633 nm": 56, "650 nm": 57}, "permittivity_at_633_nm": {"ε1": 0.61, "ε2": 24}, "interband_ε2": {"0.5 eV": 69, "0.75 eV": 45, "1 eV": 30, "1.25 eV": 28, "1.5 eV": 26, "2 eV": 23, "3 eV": 15, "5 eV": 7.6}, "colour_CIELAB": {"L*": 79, "a*": -2, "b*": 2, "C*": 3}, "sunlight_absorbed_by_an_opaque_piece_percent": 43, "daylight_through_a_10_nm_film_percent": 20, "width_of_hyperbolic_range_eV": 0.0, "absorption_of_a_small_sphere_in_water_um2_per_um3": {"400 to 700 nm": 14, "700 to 1350 nm": 4.9}, "mean_interband_ε2_from_800_to_2500_nm": 36}, "structure": {"cell": {"a": 3.416, "c": 9.039}, "sites": [["Sc", "2a", 0, 0, 0], ["Mn", "2c", 0, 0.5, 0.25], ["Co", "2d", 0, 0.5, 0.75], ["B", "4e", 0, 0, 0.3987]], "relaxed_in": "r²SCAN", "starting_structure": "a calculated one from the Alexandria database"}, "ground_state": {"method": "r²SCAN", "program": "dft", "energy_above_hull_meV_per_atom": 91, "magnetic_order": "antiferromagnetic"}, "notes_on_the_results": {"notes": ["The free electrons' plasma energy is 3.35 eV (3.7 across c and 2.4 along c). The plasmon is given for light polarised across c, where the crystal conducts best. That polarisation's ε₁ first rises through zero at 1.08 eV, but with an ε₂ of 23 that is too damped to count as a plasmon. The lowest zero that is sharp, or has little loss, is the plasmon at 19.44 eV.", "For light polarised across c, the ε₂ of the transitions between bands is already over 1 at 0.3 eV, the lowest energy that is looked at, so no onset is given. A clear window, in which it stays under 1 just above the plasmon, is looked for only where the plasmon lies under 5 eV.", "The absorption of a small sphere of it in water has no strong, clear peak between 0.5 and 5 eV, but rises to 67 μm² per μm³ by 5 eV. The sphere's plasmon needs ε₁ near −3.5 and a small ε₂.", "From 0.65 eV to 1.08 eV, ε₁ is negative for one polarisation and positive for another, and that is the widest of several such stretches. But to count as hyperbolic it has to be larger in size than ε₂ in both, and no such range is 0.05 eV wide. Within that stretch it comes nearest at 1.05 eV, where ε is −2.1 + 24i across c and 3.3 + 38i along c."]}, "run_times": {"this_property": ["r²SCAN single point with independent-particle optics (10 atoms, 800 k-points, 400-point k-mesh for the optics, 117 bands, k·p interpolation between the k-points, spin-polarised): 2.7 min on 4 vCPUs (AMD EPYC)."]}}